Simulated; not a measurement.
{"formula": "Pb2ZrTiO6", "space_group": "Cm", "property": "shifts of the vibrations at Γ with pressure", "method": {"name": "harmonic modes at Γ, from force constants by perturbation theory in r²SCAN, in cells with 2% less and more volume, with the shape and atoms relaxed", "program": "The DFT code, with our own scripts for the modes and their slopes", "known_error": "In our tests on 14 insulators without moments, half of 62 measured slopes, all under 10 cm⁻¹ per GPa, were met within 0.4, and nine in ten within 1.1."}, "notes": ["A Grüneisen parameter is −d ln ν/d ln V, and a slope is that times the frequency over the bulk modulus, both at zero pressure and 0 K.", "Under 50 cm⁻¹ neither a Grüneisen parameter nor a slope counts as a value, since a small error in the forces can change them much.", "In our tests, two codes' Grüneisen parameters differed by up to 0.15 for lines above 170 cm⁻¹, and mostly by up to 0.4 for those from 90 to 150, and none under 90 was compared. For a line near 90 cm⁻¹ that pressure softens fast, they were −5.9 and −4.4.", "Polar modes are taken at their transverse frequencies.", "The cell's angles change too, so the axes' changes needn't add up to the volume's.", "Wavevectors q are in the reciprocal axes of the conventional cell.", "The vibrations are calculated without spin–orbit coupling, which can shift them with such heavy atoms.", "The remaining notes are on the crystal's structure and ground state.", "In a wide-gap oxide of Ti, V, Nb, Ta, Mo or W, the gap in r²SCAN is typically 0 to 15% below the measured edge of absorption, by our tests.", "With spin–orbit coupling a gap in r²SCAN is usually too narrow, so it needn't be nearer the real one than the gap without."], "caution": "Some of these results are doubtful; see the notes after them.", "structure": {"cell": {"a": 5.962, "b": 5.804, "c": 7.983, "beta": 90.44}, "sites": [["Pb", "2a", 0, 0, 0], ["Pb", "2a", 0.001, 0, 0.5207], ["Zr", "2a", 0.4454, 0, 0.2727], ["Ti", "2a", 0.4693, 0, 0.7731], ["O", "2a", 0.3984, 0, 0.0136], ["O", "2a", 0.4001, 0, 0.5399], ["O", "4b", 0.1559, 0.2506, 0.7797], ["O", "4b", 0.1641, 0.2363, 0.2844]], "relaxed_in": "r²SCAN", "starting_structure": "a calculated one from the Alexandria database"}, "values": {"highest_mode_slope_cm-1_per_GPa": 6.8, "highest_mode_gruneisen_parameter": 1.07, "least_gruneisen_parameter_of_modes_from_50_cm-1": null, "modes": [{"frequency_cm-1": 32, "symmetry": "A″", "allowed_in": "Raman and infrared", "gruneisen_parameter": null, "slope_cm-1_per_GPa": null, "kinetic_energy_and_motion": "Pb 95%"}, {"frequency_cm-1": 54, "symmetry": "A′", "allowed_in": "Raman and infrared", "gruneisen_parameter": null, "slope_cm-1_per_GPa": null, "kinetic_energy_and_motion": "O 49%, Pb 34%"}, {"frequency_cm-1": 74, "symmetry": "A′", "allowed_in": "Raman and infrared", "gruneisen_parameter": -0.1, "slope_cm-1_per_GPa": -0.1, "kinetic_energy_and_motion": "Pb 97%"}, {"frequency_cm-1": 77, "symmetry": "A″", "allowed_in": "Raman and infrared", "gruneisen_parameter": -0.8, "slope_cm-1_per_GPa": -0.5, "kinetic_energy_and_motion": "O 48%, Pb 34%"}, {"frequency_cm-1": 99, "symmetry": "A′", "allowed_in": "Raman and infrared", "gruneisen_parameter": 1.0, "slope_cm-1_per_GPa": 0.9, "kinetic_energy_and_motion": "Pb 83%"}, {"frequency_cm-1": 137, "symmetry": "A′", "allowed_in": "Raman and infrared", "gruneisen_parameter": 0.0, "slope_cm-1_per_GPa": 0.1, "kinetic_energy_and_motion": "Zr 52%, Pb 30%, O 17%"}, {"frequency_cm-1": 141, "symmetry": "A″", "allowed_in": "Raman and infrared", "gruneisen_parameter": -0.2, "slope_cm-1_per_GPa": -0.2, "kinetic_energy_and_motion": "O 42%, Zr 39%, Ti 17%"}, {"frequency_cm-1": 161, "symmetry": "A′", "allowed_in": "Raman and infrared", "gruneisen_parameter": -0.4, "slope_cm-1_per_GPa": -0.6, "kinetic_energy_and_motion": "O 39%, Ti 38%, Pb 21%"}, {"frequency_cm-1": 176, "symmetry": "A″", "allowed_in": "Raman and infrared", "gruneisen_parameter": -2.58, "slope_cm-1_per_GPa": -4.0, "kinetic_energy_and_motion": "O 87%"}, {"frequency_cm-1": 210, "symmetry": "A′", "allowed_in": "Raman and infrared", "gruneisen_parameter": -0.83, "slope_cm-1_per_GPa": -1.5, "kinetic_energy_and_motion": "Zr 53%, O 38%"}, {"frequency_cm-1": 219, "symmetry": "A″", "allowed_in": "Raman and infrared", "gruneisen_parameter": -0.09, "slope_cm-1_per_GPa": -0.2, "kinetic_energy_and_motion": "O 96%"}, {"frequency_cm-1": 237, "symmetry": "A″", "allowed_in": "Raman and infrared", "gruneisen_parameter": 0.05, "slope_cm-1_per_GPa": 0.1, "kinetic_energy_and_motion": "O 80%, Zr 16%"}, {"frequency_cm-1": 246, "symmetry": "A′", "allowed_in": "Raman and infrared", "gruneisen_parameter": 0.08, "slope_cm-1_per_GPa": 0.2, "kinetic_energy_and_motion": "O 67%, Zr 22%"}, {"frequency_cm-1": 268, "symmetry": "A′", "allowed_in": "Raman and infrared", "gruneisen_parameter": 0.52, "slope_cm-1_per_GPa": 1.2, "kinetic_energy_and_motion": "O 64%, Ti 27%"}, {"frequency_cm-1": 275, "symmetry": "A″", "allowed_in": "Raman and infrared", "gruneisen_parameter": -0.28, "slope_cm-1_per_GPa": -0.7, "kinetic_energy_and_motion": "O 98%"}, {"frequency_cm-1": 305, "symmetry": "A″", "allowed_in": "Raman and infrared", "gruneisen_parameter": 0.83, "slope_cm-1_per_GPa": 2.3, "kinetic_energy_and_motion": "O 97%"}, {"frequency_cm-1": 313, "symmetry": "A″", "allowed_in": "Raman and infrared", "gruneisen_parameter": -0.75, "slope_cm-1_per_GPa": -2.1, "kinetic_energy_and_motion": "Ti 50%, O 49%"}, {"frequency_cm-1": 313, "symmetry": "A′", "allowed_in": "Raman and infrared", "gruneisen_parameter": -0.27, "slope_cm-1_per_GPa": -0.8, "kinetic_energy_and_motion": "O 94%"}, {"frequency_cm-1": 334, "symmetry": "A′", "allowed_in": "Raman and infrared", "gruneisen_parameter": -0.65, "slope_cm-1_per_GPa": -1.9, "kinetic_energy_and_motion": "O 98%"}, {"frequency_cm-1": 349, "symmetry": "A′", "allowed_in": "Raman and infrared", "gruneisen_parameter": -0.99, "slope_cm-1_per_GPa": -3.1, "kinetic_energy_and_motion": "O 62%, Ti 38%"}, {"frequency_cm-1": 468, "symmetry": "A′", "allowed_in": "Raman and infrared", "gruneisen_parameter": 0.61, "slope_cm-1_per_GPa": 2.5, "kinetic_energy_and_motion": "O 68%, Ti 23%"}, {"frequency_cm-1": 496, "symmetry": "A″", "allowed_in": "Raman and infrared", "gruneisen_parameter": 0.73, "slope_cm-1_per_GPa": 3.2, "kinetic_energy_and_motion": "O 89%; stretches Ti–O"}, {"frequency_cm-1": 515, "symmetry": "A″", "allowed_in": "Raman and infrared", "gruneisen_parameter": 2.32, "slope_cm-1_per_GPa": 10.6, "kinetic_energy_and_motion": "O 94%"}, {"frequency_cm-1": 529, "symmetry": "A′", "allowed_in": "Raman and infrared", "gruneisen_parameter": 1.63, "slope_cm-1_per_GPa": 7.6, "kinetic_energy_and_motion": "O 84%; stretches Ti–O"}, {"frequency_cm-1": 563, "symmetry": "A′", "allowed_in": "Raman and infrared", "gruneisen_parameter": 1.91, "slope_cm-1_per_GPa": 9.6, "kinetic_energy_and_motion": "O 94%"}, {"frequency_cm-1": 605, "symmetry": "A′", "allowed_in": "Raman and infrared", "gruneisen_parameter": -0.25, "slope_cm-1_per_GPa": -1.3, "kinetic_energy_and_motion": "O 90%; stretches Ti–O"}, {"frequency_cm-1": 718, "symmetry": "A′", "allowed_in": "Raman and infrared", "gruneisen_parameter": 1.07, "slope_cm-1_per_GPa": 6.8, "kinetic_energy_and_motion": "O 99%; stretches Ti–O"}], "bulk_modulus_GPa": 112, "percent_change_of_axes_for_1_percent_of_volume": {"a": 0.57, "b": 0.3, "c": 0.12}}, "measured": ["Measured on PbZr0.5Ti0.5O3 (alloy): bulk modulus 76 GPa (ceramic, sample possibly porous)."], "ground_state": {"method": "r²SCAN", "program": "dft", "energy_above_hull_meV_per_atom": 29, "magnetic_order": "none"}, "notes_on_the_results": {"notes": ["The line at 54 cm⁻¹ moves too unevenly on the two sides to have a single slope. Squeezing and stretching give Grüneisen parameters of 3.61 and 0.49. Any other figure for such a line is the mean of the two sides', and counts as no value.", "Its harmonic spectrum, by frozen waves, has a mode of 31i cm⁻¹ at the zone-boundary point q = (1, 0, 0), so the crystal may distort at 0 K, and all of this is for the undistorted structure.", "The remaining notes are on the crystal's structure and ground state.", "Another structure of this formula, one from the Materials Project in space group P4mm, lies 8 meV per atom below the crystal."]}, "run_times": {"this_property": ["r²SCAN relaxation in a fixed cell, 9 runs (10 atoms, 300 k-points): from 15 s (1 step) to 39 s (6 steps) on 16 vCPUs, summing to 3.9 min.", "r²SCAN DFPT Γ-point phonons with their ground state, 3 runs (10 atoms, 64 k-points): 18 to 23 s each on 16 vCPUs (AMD EPYC), summing to 64 s.", "Together these used 80 vCPU-minutes."]}}